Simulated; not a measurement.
{"formula": "PdAuSn2", "space_group": "P-3m1", "property": "relaxed structure and formation energy", "method": {"name": "r²SCAN", "program": "dft", "known_error": "On alloys and other crystals with few anions or none in our tests, it missed measured formation enthalpies by 0.05 eV per atom and volumes by 1.5% on average. Its competing phases and elements may have used one too. Put on one zero, their energies agreed within 0.13 meV per atom in nine of ten, but about one magnetic run in fifty ended in another state."}, "notes": ["A learned potential took the relaxation's first steps, and DFT finished it. No distortion of lower symmetry was looked for, except any that an order of spins or orbitals brings, so the crystal may be unstable against one.", "The values with spin–orbit coupling rest on a further run, with no atom moved. All the others leave it out.", "The hull is built from a list of measured and predicted phases of these elements, in the same method. Most of those were relaxed by a learned potential and then loosely by DFT, which in a few left the potential's cell as it was.", "In our tests the cohesive energies of 22 transition metals missed by 0.4 eV per atom on average, and a compound carries its elements' errors in proportion.", "The states at the Fermi level are averaged over about 0.1 eV.", "Our list of phases has no other structure of this formula, so none was compared.", "The relaxed crystal is itself among the listed phases, one from the Materials Project.", "r²SCAN puts grey tin, the reference for Sn, about 0.1 eV per atom too far below white tin, the metal (against the real difference in Mehl et al., arXiv:2010.07168). So a metal's formation energy can be about 0.1 eV too high for each Sn atom, as our fit to measured intermetallics also finds, with a wide scatter. That changes its energy above the hull only where elemental Sn is a competing phase."], "values": {"formation_energy_eV_per_atom": -0.328, "energy_above_hull_meV_per_atom": 0, "cohesive_energy_eV_per_atom": 3.84, "band_gap_eV": 0.0, "states_at_fermi_level_per_eV_per_atom": 0.32, "unenhanced_sommerfeld_coefficient_mJ_per_K2_per_mol_of_atoms": 0.76, "density_g_per_cm3": 10.54, "volume_Å3_per_atom": 21.31, "magnetic_order": "none", "formation_energy_with_spin_orbit_eV_per_atom": -0.331, "band_gap_with_spin_orbit_eV": 0.0, "states_at_fermi_level_with_spin_orbit_per_eV_per_atom": 0.33, "dimensions_of_bonding": 3, "is_polar": false, "nearest_neighbours_Å": {"Pd–Sn": 2.75, "Pd–Au": 2.82}, "neighbours": {"Pd": "6 Sn at 2.75 Å and 2 Au at 2.82 Å", "Au": "2 Pd at 2.82 Å and 6 Sn at 2.84 Å", "Sn": "3 Pd at 2.75 Å and 3 Au at 2.84 Å"}, "shortest_distances_of_other_pairs_Å": {"Sn–Sn": 3.58}, "lowest_mixture_of_other_formulas": [{"formula": "AuSn", "space_group": "P6_3/mmc", "share_of_atoms": 0.5, "formation_energy_eV_per_atom": -0.13, "structure_is_from": "the Materials Project"}, {"formula": "PdSn", "space_group": "Pnma", "share_of_atoms": 0.5, "formation_energy_eV_per_atom": -0.503, "structure_is_from": "the Materials Project"}], "energy_above_that_mixture_meV_per_atom": -11}, "structure": {"cell": {"a": 4.179, "c": 5.637}, "sites": [["Pd", "1a", 0, 0, 0], ["Au", "1b", 0, 0, 0.5], ["Sn", "2d", "1/3", "2/3", 0.2349]], "relaxed_in": "r²SCAN", "before_relaxation": {"source": "a calculated one from the Materials Project", "space_group": "P-3m1", "cell": {"a": 4.163, "c": 5.698}, "sites": [["Pd", "1a", 0, 0, 0], ["Au", "1b", 0, 0, 0.5], ["Sn", "2d", "1/3", "2/3", 0.2355]]}}, "notes_on_the_results": {"notes": ["The formation energy is relative to fcc Pd (ferromagnetic in r²SCAN, unlike the real metal; the moments lower it by about 10 meV per atom), fcc Au and grey Sn.", "No lower state came from starting with parallel or opposed spins."]}, "run_times": {"relaxation_and_ground_state": ["The learned potential PET-MAD, first guess at the structure, which DFT may not use (4 atoms): 10 s on 4 vCPUs (Intel Xeon).", "r²SCAN single point, 8 runs: from 6 s (4 atoms, 525 k-points, light settings) to 13 s (8 atoms, 243 k-points, spin-polarised, light settings) on 4 vCPUs (AMD EPYC), summing to 70 s.", "r²SCAN single point, 2 runs (8 atoms, 288 k-points, spin-polarised, light settings): 10 to 13 s each on 16 vCPUs (AMD EPYC).", "r²SCAN relaxation (4 atoms, 525 k-points, 4 steps): 9 s on 4 vCPUs (AMD EPYC).", "r²SCAN relaxation (4 atoms, 2,916 k-points, 5 steps): 14 s on 16 vCPUs (AMD EPYC).", "r²SCAN single point with band energies (4 atoms, 700 k-points, bands at 304 k-points): 21 s on 4 vCPUs (AMD EPYC).", "r²SCAN single point with density of states (4 atoms, 1,920 k-points): 13 s on 4 vCPUs (AMD EPYC).", "r²SCAN+SOC single point with density of states (4 atoms, 1,920 k-points): 21 s on 16 vCPUs (AMD EPYC).", "Together these used 24 vCPU-minutes."]}}